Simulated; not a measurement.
{"formula": "Ca2Ni17", "space_group": "R-3m", "property": "Bader charges", "method": {"name": "r²SCAN, with Bader's analysis of the density", "program": "our DFT code", "known_error": "In our tests on over 100 crystals, our DFT code's and VASP's mean charges of an element differed by 0.01 e in the median, and by about 0.3 e at most, in perchlorates, where our DFT code's match a calculation with all the electrons."}, "notes": ["Sites are numbered by element in the order of the structure's list, and are given only where an element's atoms differ by 0.05 e or more.", "A Bader charge is not an oxidation state: in a salt it's usually smaller, and in an alloy it also counts how the atoms share the space.", "Our own script averages the atoms' charges, and gives any maximum of the density on a bond between two like atoms of a non-metal or metalloid to those atoms.", "Electrons between the atoms, as in an electride, count as an atom's unless the density has a maximum there.", "The remaining notes are on the crystal's structure and ground state.", "r²SCAN can give a metal moments that are too large, or that the real one lacks, and can choose the wrong order."], "values": {"mean_charges_e": {"Ca": 1.37, "Ni": -0.16}, "charges_of_unlike_sites_e": {"Ni1": 0.0, "Ni2": -0.18, "Ni3": -0.15, "Ni4": -0.22}, "mean_basin_volumes_Å3": {"Ca": 12.1, "Ni": 12.4}}, "structure": {"cell": {"a": 8.25, "c": 11.95}, "sites": [["Ca", "6c", 0, 0, 0.3425], ["Ni", "6c", 0, 0, 0.0976], ["Ni", "9d", 0.5, 0, 0.5], ["Ni", "18f", 0.2897, 0, 0], ["Ni", "18h", 0.165, 0.835, 0.1786]], "relaxed_in": "r²SCAN", "starting_structure": "a calculated one from the Alexandria database"}, "ground_state": {"method": "r²SCAN", "program": "our DFT code", "energy_above_hull_meV_per_atom": 14, "magnetic_order": "ferromagnetic"}, "run_times": {"this_property": ["Our DFT code, r²SCAN single point with Bader charges (19 atoms, 500 k-points, spin-polarised): 2.1 min on 16 vCPUs (Intel Xeon)."]}}